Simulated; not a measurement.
{"material": "amorphous Zr₅₈Hf₄₂ oxide", "family": "amorphous high-κ oxides", "design": {"base": "Zr", "second": "Hf", "second_percent": 42, "third": null, "third_percent": 0, "fourth": null, "fourth_percent": 0, "nitrogen": 0}, "nominal_atomic_percent": {"Hf": 14.0, "O": 66.67, "Zr": 19.33}, "method": "One cell of this glass, which learned potentials quenched from the melt and DFT then relaxed. One cell's values scatter about the glass's. Springs kept the hot anions from pairing. So fast a quench leaves more disorder than a real glass has, and the composition may really crystallise or unmix. VASP then calculated the cells in r²SCAN+rVV10 at one k-point, without spin. A cell counts as relaxed if no force is over 0.15 eV/Å. A learned potential proposes how the ions follow a strain or a field, and directions in which it slides are pinned. That can leave one cell's modulus a fifth too high. The moduli are Voigt's averages, an upper bound. Neighbours are counted within 1.32 times the cation's usual distance to its three nearest anions, and their means are over the cations. The mean bond length averages each kind of bond's median. The formation energy is from the elements' crystals and molecules, whose runs had their own cutoff and k-meshes, with no correction. The electrons' responses are plain r²SCAN's. The spectrum is of independent electrons on a finer mesh, with the empty bands raised by HSE06's shift. Tauc's line is fitted where α is 30,000 to 200,000 per cm, and no gap is given where it ends well below the cells' lowest transitions. The index is at 633 nm, from ε∞ in a finite field, with that spectrum's dispersion.", "check_against_measurements": {"summary": "Against measurements on dense films and bulk glasses of oxides and oxynitrides, this method's mean error, and its root-mean-square error in a change, were: density 1% low and 5% (45 cases); Young's modulus 18% low and 21% (29 cases); index 1% high and 3% (34 cases); dielectric constant κ 3% low and 37% (76 cases); Tauc gap 13% low and 23% (31 cases, and 1 with no value). Over amorphous materials of all sorts, they were 1% high and 2% for 50 bond lengths, and 1% high and 13% for 53 coordination numbers. No formation energy or thermal conductivity was compared.", "properties": {"density": {"bar": "met", "least_change_taken_as_resolved": "12%"}, "Young's modulus": {"bar": "missed, with an error in a change of 21% (23% among films), against a bar of 11% and 64% for predicting no change", "least_change_taken_as_resolved": "26%"}, "refractive index": {"bar": "missed, with an error in a change of 4.1% among films, against a bar of 3.5% and 19% for predicting no change", "least_change_taken_as_resolved": "7%"}, "dielectric constant κ": {"bar": "missed, with an error in a change of 37% (45% among films), against a bar of 15% and 90% for predicting no change", "least_change_taken_as_resolved": "57%"}, "Tauc gap": {"bar": "missed, with an error in a change of 23%, against a bar of 9% and 39% for predicting no change", "least_change_taken_as_resolved": "26%"}, "mean bond length": {"bar": "missed, with an error in a change of 2.7% among films, against a bar of 2% and 22% for predicting no change", "least_change_taken_as_resolved": "4%"}, "mean coordination number": {"bar": "missed, with an error in a change of 13% (15% among films), against a bar of 10% and 69% for predicting no change", "least_change_taken_as_resolved": "17%"}}}, "known_limit": "In the comparison with measurements, five of nine films with much La or Zr had a calculated κ of 1.6 to 1.8 times the measured one, though two of LaLuO₃ had a third too little. So a rise in κ that comes from adding either may not be real.", "atoms_in_the_cell": {"Hf": 14, "O": 66, "Zr": 19}, "density_g_per_cm3": 7.299, "youngs_modulus_gpa": 170.887, "mean_coordination": 6.485, "mean_bond_length_angstrom": 2.121, "formation_energy_ev_per_atom": -3.688, "static_dielectric_constant": 23.844, "refractive_index": 2.18, "tauc_gap_ev": 5.059, "bulk_modulus_gpa": 160.749, "shear_modulus_gpa": 64.592, "electronic_dielectric_constant": 4.592, "hse06_gap_between_levels_at_gamma_ev": 4.664, "failures": [], "structure_from_the_learned_potential": {"cubic_cell_side_angstrom": 10.65, "positions_angstrom": {"Hf": [[10.083, 3.043, 7.056], [4.448, 10.625, 10.475], [4.355, 5.417, 10.467], [0.662, 0.176, 7.142], [7.325, 6.064, 3.278], [0.654, 5.302, 9.132], [8.747, 8.713, 4.676], [5.951, 8.2, 8.649], [1.865, 0.442, 1.563], [0.481, 9.054, 10.338], [4.551, 2.919, 1.749], [1.867, 2.063, 4.317], [3.061, 5.669, 2.862], [0.128, 6.254, 5.463]], "O": [[2.783, 2.041, 2.515], [2.724, 9.484, 9.692], [2.289, 1.146, 7.913], [0.38, 8.262, 4.665], [7.11, 7.539, 4.687], [7.371, 10.33, 4.71], [1.284, 9.091, 1.526], [4.573, 9.196, 7.546], [0.269, 3.04, 3.147], [9.106, 7.083, 6.58], [7.567, 1.621, 8.625], [1.896, 5.518, 4.769], [5.167, 6.586, 3.477], [9.452, 9.956, 6.322], [1.283, 7.183, 9.718], [4.372, 8.944, 4.476], [3.987, 6.817, 1.256], [9.329, 6.671, 3.854], [9.454, 4.63, 8.183], [2.813, 5.05, 9.073], [7.424, 6.766, 1.348], [3.161, 0.613, 5.104], [0.382, 9.081, 8.249], [0.485, 1.688, 5.804], [5.686, 1.484, 6.357], [1.279, 3.711, 7.647], [9.883, 5.412, 10.648], [6.423, 9.203, 2.337], [8.908, 2.999, 0.315], [4.6, 3.337, 10.113], [7.098, 4.35, 4.309], [0.265, 0.491, 0.264], [2.196, 9.483, 6.601], [3.374, 7.032, 6.613], [6.012, 4.483, 1.246], [3.132, 4.456, 1.183], [4.292, 4.156, 3.382], [5.621, 2.064, 3.469], [7.839, 7.243, 9.067], [6.697, 4.759, 9.314], [1.281, 0.134, 3.523], [8.436, 1.65, 3.115], [8.773, 4.601, 2.335], [4.688, 5.227, 5.674], [9.88, 7.854, 0.748], [6.68, 3.954, 6.888], [4.083, 3.356, 7.607], [9.977, 4.407, 5.492], [7.263, 9.545, 7.644], [1.069, 6.293, 7.272], [4.802, 1.034, 8.797], [3.65, 10.021, 1.698], [0.987, 5.768, 2.175], [6.258, 6.886, 7.084], [2.532, 7.716, 3.258], [7.957, 0.226, 0.963], [2.931, 1.416, 0.066], [5.971, 9.188, 10.403], [5.532, 1.211, 1.062], [9.095, 9.045, 2.772], [3.088, 3.204, 5.369], [4.38, 7.084, 9.23], [9.086, 9.588, 9.804], [1.036, 3.56, 10.299], [10.162, 1.37, 8.306], [8.557, 2.239, 5.877]], "Zr": [[7.557, 0.622, 6.485], [4.594, 8.37, 2.428], [2.605, 7.981, 8.269], [3.938, 0.379, 6.967], [6.837, 0.597, 2.718], [8.997, 1.185, 10.164], [2.877, 4.923, 6.627], [7.667, 5.541, 7.593], [5.285, 3.371, 5.087], [8.006, 8.791, 0.899], [5.081, 7.233, 5.47], [0.073, 4.097, 1.366], [0.25, 7.672, 2.528], [9.016, 8.595, 7.967], [5.894, 2.852, 8.473], [7.863, 4.887, 0.392], [2.715, 2.801, 9.186], [2.322, 9.349, 4.551], [8.924, 3.268, 3.984]]}}, "structure_relaxed_by_dft": {"cubic_cell_side_angstrom": 10.635, "positions_angstrom": {"Hf": [[10.062, 3.045, 7.068], [4.442, 10.615, 10.456], [4.35, 5.416, 10.441], [0.65, 0.181, 7.124], [7.3, 6.032, 3.254], [0.656, 5.294, 9.126], [8.732, 8.689, 4.666], [5.943, 8.193, 8.633], [1.858, 0.45, 1.561], [0.494, 9.036, 10.322], [4.549, 2.913, 1.743], [1.861, 2.068, 4.314], [3.06, 5.657, 2.855], [0.125, 6.242, 5.45]], "O": [[2.777, 2.048, 2.515], [2.708, 9.478, 9.689], [2.275, 1.151, 7.899], [0.382, 8.245, 4.662], [7.101, 7.508, 4.673], [7.367, 10.302, 4.7], [1.283, 9.088, 1.526], [4.56, 9.199, 7.557], [0.267, 3.042, 3.165], [9.082, 7.064, 6.565], [7.543, 1.61, 8.616], [1.891, 5.499, 4.759], [5.154, 6.569, 3.459], [9.439, 9.94, 6.317], [1.28, 7.169, 9.706], [4.368, 8.93, 4.459], [3.986, 6.81, 1.241], [9.319, 6.647, 3.845], [9.428, 4.626, 8.2], [2.808, 5.043, 9.06], [7.42, 6.753, 1.337], [3.167, 0.615, 5.08], [0.398, 9.063, 8.228], [0.487, 1.701, 5.804], [5.677, 1.48, 6.343], [1.271, 3.706, 7.645], [9.878, 5.405, 0.011], [6.421, 9.177, 2.34], [8.883, 2.999, 0.303], [4.6, 3.337, 10.112], [7.088, 4.335, 4.301], [0.268, 0.499, 0.251], [2.199, 9.489, 6.586], [3.363, 7.038, 6.584], [6.017, 4.484, 1.266], [3.138, 4.455, 1.18], [4.28, 4.145, 3.382], [5.616, 2.054, 3.466], [7.826, 7.239, 9.057], [6.663, 4.782, 9.3], [1.27, 0.146, 3.523], [8.436, 1.637, 3.116], [8.76, 4.586, 2.333], [4.691, 5.221, 5.672], [9.876, 7.833, 0.744], [6.689, 3.946, 6.883], [4.086, 3.368, 7.599], [9.946, 4.403, 5.507], [7.252, 9.522, 7.628], [1.066, 6.281, 7.259], [4.765, 1.065, 8.787], [3.642, 10.016, 1.694], [0.992, 5.751, 2.174], [6.238, 6.879, 7.075], [2.528, 7.697, 3.244], [7.949, 0.212, 0.967], [2.93, 1.421, 0.079], [5.949, 9.171, 10.397], [5.525, 1.202, 1.057], [9.09, 9.021, 2.765], [3.086, 3.195, 5.372], [4.37, 7.075, 9.205], [9.083, 9.569, 9.784], [1.042, 3.556, 10.293], [10.138, 1.361, 8.294], [8.555, 2.224, 5.876]], "Zr": [[7.539, 0.616, 6.48], [4.588, 8.361, 2.408], [2.595, 7.98, 8.238], [3.925, 0.392, 6.951], [6.833, 0.584, 2.722], [8.983, 1.174, 10.152], [2.877, 4.918, 6.622], [7.66, 5.548, 7.564], [5.272, 3.359, 5.079], [7.994, 8.765, 0.892], [5.08, 7.219, 5.447], [0.074, 4.088, 1.374], [0.25, 7.653, 2.513], [9.015, 8.583, 7.954], [5.89, 2.867, 8.474], [7.856, 4.872, 0.374], [2.715, 2.788, 9.173], [2.319, 9.338, 4.536], [8.912, 3.257, 3.994]]}}, "run_times": ["melt and quench on the learned potential PET-MAD-S 1.6 (with VASP's single points, to correct its pressure), 6 runs (99 to 102 atoms): 5,641 to 10,044 s each on 4 vCPUs (AMD EPYC, Intel Xeon).", "r²SCAN+rVV10 relaxation in VASP, 6 runs (99 to 102 atoms): 300 to 795 s each on 16 vCPUs (AMD EPYC, Intel Xeon).", "r²SCAN response to a field in VASP, 4 runs (99 to 102 atoms): 1,273 to 2,309 s each on 16 vCPUs (AMD EPYC).", "r²SCAN+rVV10 force constants in VASP, 4 runs (99 to 102 atoms): 419 to 910 s each on 16 vCPUs (AMD EPYC, Intel Xeon).", "r²SCAN+rVV10 elastic constants in VASP, 6 runs (99 to 102 atoms): 791 to 1,302 s each on 16 vCPUs (AMD EPYC, Intel Xeon).", "HSE06 levels in VASP, 4 runs (99 to 102 atoms): 243 to 324 s each on 16 vCPUs (AMD EPYC).", "r²SCAN optical spectrum in VASP, 4 runs (99 to 102 atoms): 589 to 1,066 s each on 16 vCPUs (AMD EPYC, Intel Xeon)."]}